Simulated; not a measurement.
{"formula": "CaGd2O4", "space_group": "Pnma", "property": "Mössbauer parameters", "of": {"nucleus": "155Gd"}, "method": {"name": "r²SCAN", "program": "dft", "known_error": "In our tests its isomer shifts missed 17 measured ones by 0.02 mm/s on average, of a range of 0.7."}, "notes": ["The parameters are for atoms at rest. Velocities are for the γ ray of 86.5 keV. The coupling is eQVzz, for the ground level's tabulated quadrupole moment Q of +1270 mb (Stone, IAEA, INDC(NDS)-0833, 2021). A site's number counts its element's sites in the structure's order.", "The isomer shift is against a source in SmPd₃, from the density at the nucleus by a straight line that is fitted to the measured shifts of 17 sites. Thirteen of those sites are in closely related silicides, and none is in an oxide. In our tests on three metals, Vzz was 0.4 to 1.6 times the measured one.", "Spin–orbit coupling is left out, which can move the gradients at and beside Gd. In our tests it moved some heavy elements' by next to nothing, and Bi's in Bi₂Se₃ by over half.", "The gradients are those of the magnetic state, whose order, uneven filling of the orbitals or slight distortion can give a site a gradient or an asymmetry that the structure's symmetry forbids.", "The remaining notes are on the crystal's structure and ground state.", "The gap in r²SCAN is typically 20 to 30% too narrow, by our tests.", "r²SCAN can choose the wrong magnetic order, or give one to a crystal that really has none."], "values": {"sites": {"Gd1": {"isomer_shift_mm_per_s": 0.43, "quadrupole_coupling_mm_per_s": 5.92, "Vzz_1e21_V_per_m2": 13.5, "asymmetry": 0.52, "Vzz_axis": "along c"}, "Gd2": {"isomer_shift_mm_per_s": 0.5, "quadrupole_coupling_mm_per_s": -7.76, "Vzz_1e21_V_per_m2": -17.6, "asymmetry": 0.63, "Vzz_axis": "towards a neighbouring O"}}, "mean_isomer_shift_mm_per_s": 0.46}, "structure": {"cell": {"a": 9.758, "b": 3.44, "c": 11.807}, "sites": [["Ca", "4c", 0.2537, 0.25, 0.1467], ["Gd", "4c", 0.0646, 0.25, 0.8828], ["Gd", "4c", 0.0984, 0.25, 0.3919], ["O", "4c", 0.0182, 0.25, 0.2101], ["O", "4c", 0.0661, 0.25, 0.5868], ["O", "4c", 0.2728, 0.25, 0.8055], ["O", "4c", 0.3519, 0.25, 0.5109]], "relaxed_in": "r²SCAN", "starting_structure": "a calculated one from the Alexandria database"}, "ground_state": {"method": "r²SCAN", "program": "dft", "energy_above_hull_meV_per_atom": 75, "magnetic_order": "antiferromagnetic"}, "notes_on_the_results": {"notes": ["No hyperfine field is given, since in our tests at Eu and Gd its contact part was 3 to 8 times the whole measured field."]}, "run_times": {"this_property": ["r²SCAN single point with electric field gradients (28 atoms, 96 k-points, spin-polarised): 1.7 min on 16 vCPUs (AMD EPYC)."]}}